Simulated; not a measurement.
{"formula": "K6NiSi2O8", "space_group": "P-1", "property": "band gap", "method": {"name": "HSE06, without phonons or spin–orbit coupling, but for the values that name the coupling", "program": "dft", "known_error": "In our tests on eight compounds of Cr, Fe, Co or Ni without moments, HSE06's gap was always wider than the measured one, by 0.5 to 2.3 eV, about as much as it lay above plain r²SCAN's."}, "notes": ["If this gap lies between the filled and the empty d levels of Ni, HSE06 may overstate it, since in pyrite it sets such levels over 1 eV farther apart than GW does (Zhang and Jiang, 2021, Front. Chem. 9, 747972).", "Coordinates of k are in the reciprocal axes of the conventional cell."], "structure": {"cell": {"a": 6.167, "b": 6.663, "c": 7.437, "alpha": 83.86, "beta": 87.76, "gamma": 69.6}, "sites": [["K", "2i", 0.2011, 0.1955, 0.5261], ["K", "2i", 0.2729, 0.3077, 0.0533], ["K", "2i", 0.3428, 0.6662, 0.3366], ["Ni", "1a", 0, 0, 0], ["Si", "2i", 0.2181, 0.7433, 0.7699], ["O", "2i", 0.02, 0.0374, 0.2473], ["O", "2i", 0.1684, 0.5364, 0.7104], ["O", "2i", 0.2466, 0.734, 0.993], ["O", "2i", 0.4367, 0.7785, 0.6614]], "relaxed_in": "r²SCAN+U (U = 2.4 eV on Ni)", "starting_structure": "a guess, made by putting other elements into another crystal's structure, and relaxing or resizing it with learned potentials"}, "values": {"band_gap_eV": 4.44, "gap_type": "direct", "valence_top_at": "Γ", "conduction_bottom_at": "Γ", "least_direct_gap_eV": 4.44, "band_gap_with_spin_orbit_eV": 4.42}, "ground_state": {"method": "r²SCAN+U", "program": "dft", "energy_above_hull_meV_per_atom": 27, "band_gap_eV": 2.86, "magnetic_order": "none"}, "notes_on_the_results": {"notes": ["The valence bands are as high at the zone-boundary point k = (0.5, 0.5, 0), to within 0.01 eV.", "The gap with spin–orbit coupling is HSE06's, less the 0.02 eV that the coupling takes from the gap in r²SCAN on this structure."]}, "run_times": {"this_property": ["HSE06 single point with band energies (17 atoms, 36 k-points, bands at 6 k-points): 11 s on 16 vCPUs (AMD EPYC).", "r²SCAN single point (17 atoms, 36 k-points): 17 s on 4 vCPUs (Intel Xeon).", "r²SCAN single point (17 atoms, 144 k-points): 15 s on 16 vCPUs (Intel Xeon).", "r²SCAN single point with band energies, 2 runs (17 atoms, 36 k-points): 6 s (bands at 155 k-points) and 10 s (bands at 37 k-points) on 16 vCPUs.", "r²SCAN+SOC single point with band energies (17 atoms, 36 k-points, with a search for the band edges over many further k-points): 21 s on 16 vCPUs (Intel Xeon).", "Together these used 18 vCPU-minutes.", "Of these, the runs added for a hybrid functional (methods run: HSE06) used 2.9 vCPU-minutes.", "Of these, the runs added for a study of the band edges with spin–orbit coupling (methods run: r²SCAN, r²SCAN+SOC) used 15 vCPU-minutes.", "A calculation may also rest on runs that weren't added for it."]}}